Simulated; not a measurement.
{"formula": "Bi3In4S10", "space_group": "P-1", "property": "point defect", "of": {"defect": "Cl on S's site", "site": ["S", "2i", 0.3763, 0.4563, 0.67]}, "method": {"name": "DD-RSH-CAM supercell at one k-point, with the atoms held where r²SCAN left them after a search in PBEsol, and corrected for its size", "program": "VASP 6.6.1, with our DFT code for the band gap and the permittivities, and pydefect 0.10.1 for the correction", "known_error": "Seventeen donors' levels were 0.19 eV from measured ones on average, but the six deeper than 0.1 eV were 0.4 off and the worst 1.7."}, "notes": ["Only the nearest neighbours are listed, so longer bonds may be left out.", "A shallow level's depth isn't the hybrid's own, since the model takes its mass and permittivity from the study in r²SCAN.", "The remaining notes are on the crystal's structure and ground state.", "Without spin–orbit coupling, the gap in r²SCAN of a compound of Pb, Bi or Po can be far wider than the real one, as it is in PbTe and Bi₂Te₃.", "With spin–orbit coupling a gap in r²SCAN is usually too narrow, so it needn't be nearer the real one than the gap without."], "caution": "Some of these results are doubtful; see the notes after them.", "structure": {"cell": {"a": 7.705, "b": 11.677, "c": 17.923, "alpha": 82.18, "beta": 89.96, "gamma": 89.96}, "sites": [["Bi", "2i", 0.0764, 0.247, 0.1163], ["Bi", "2i", 0.1242, 0.4443, 0.8117], ["Bi", "2i", 0.1271, 0.3099, 0.3659], ["Bi", "2i", 0.3276, 0.751, 0.8837], ["Bi", "2i", 0.3748, 0.5397, 0.1894], ["Bi", "2i", 0.3763, 0.6893, 0.6342], ["In", "2i", 0.1254, 0.0892, 0.7618], ["In", "2i", 0.125, 0.4026, 0.5798], ["In", "2i", 0.1248, 0.957, 0.4153], ["In", "2i", 0.1286, 0.8754, 0.0598], ["In", "2i", 0.3745, 0.0435, 0.5842], ["In", "2i", 0.375, 0.5993, 0.4199], ["In", "2i", 0.3759, 0.9161, 0.2372], ["In", "2i", 0.3786, 0.1277, 0.9457], ["S", "2i", 0.1198, 0.2622, 0.9715], ["S", "2i", 0.1198, 0.4789, 0.1022], ["S", "2i", 0.1225, 0.0453, 0.2725], ["S", "2i", 0.1244, 0.6678, 0.7405], ["S", "2i", 0.1252, 0.1859, 0.6188], ["S", "2i", 0.125, 0.6173, 0.5235], ["S", "2i", 0.1253, 0.8974, 0.5603], ["S", "2i", 0.1249, 0.9797, 0.9133], ["S", "2i", 0.1261, 0.7807, 0.1971], ["S", "2i", 0.1268, 0.543, 0.3305], ["S", "2i", 0.3686, 0.5193, 0.8976], ["S", "2i", 0.3702, 0.7327, 0.0278], ["S", "2i", 0.3723, 0.9556, 0.7275], ["S", "2i", 0.3753, 0.1028, 0.4391], ["S", "2i", 0.3747, 0.2196, 0.8069], ["S", "2i", 0.3753, 0.3836, 0.4767], ["S", "2i", 0.3765, 0.0178, 0.0863], ["S", "2i", 0.3756, 0.3215, 0.257], ["S", "2i", 0.3763, 0.4563, 0.67], ["S", "2i", 0.3756, 0.8163, 0.3804]], "relaxed_in": "r²SCAN", "starting_structure": "a calculated one from the Materials Project"}, "values": {"host_band_gap_eV": 1.63, "stable_charges": [1, 0], "further_charges_may_be_stable": true, "transition_levels": [{"charges": "+1/0", "above_valence_band_eV": 1.63, "below_conduction_band_eV": 0.0, "kind": "shallow donor"}]}, "ground_state": {"method": "r²SCAN", "program": "our DFT code", "energy_above_hull_meV_per_atom": 9, "magnetic_order": "none"}, "notes_on_the_results": {"notes": ["Charges from +1 to −1 were calculated, in a supercell of 136 atoms whose images lie 14.0 Å apart. There, at one mean-value k-point, away from Γ, VASP relaxed twelve defect structures with PBEsol, and then, with r²SCAN, the best at each charge that the defect held. A relaxation stops, often at its first step in the second functional, once it is predicted to gain under 4 meV more in the first or 8 meV in the second, and that gain is counted. One that runs out of steps may have up to 50 meV left. The size correction (after Kumagai and Oba) uses a static permittivity of 32 to 62 by axis. Of three sites it is on the one that is lowest at a charge of +1, by 0.05 and 0.12 eV in PBEsol. Its other charges were started only there, and on another site its levels may differ. Of the 40 sites that S has, only three were calculated.", "VASP then ran DD-RSH-CAM on two of the defect's structures and on the perfect cell, with the atoms held. Those are the states that were stable in r²SCAN or might become so, and the hybrid hasn't tested any other charge. The valence-band top is the perfect cell's highest level, moved by r²SCAN's step from its k-point to the true top, and the gap of 1.6 eV is DD-RSH-CAM's by our DFT code. These values leave out spin–orbit coupling, which narrows the ground state's gap by 0.28 eV. DD-RSH-CAM's share of exact exchange falls from 100% at short range to 10% at long range, which is the inverse of the crystal's electronic permittivity, and is half way between at 0.4 Å.", "As the Fermi level rises through the gap, the defect's charge goes from +1 to 0. (+1/0) is shallow: no deeper state of its electron was found, and a hydrogen-like model with a calculated band mass of 0.36 free-electron masses binds it by under 0.01 eV. No negative state was found to be stable in the gap.", "Counting from the valence-band top, the study from r²SCAN's energies, in HSE06's gap of 1.6 eV, has (+1/0) shallow, under 0.01 eV from the conduction-band bottom by a hydrogen-like model.", "At a charge of +1, it has 2 In at 2.70 Å and 1 Bi at 3.30 Å, where S had 2 In at 2.65 Å and 3 Bi at 2.71 to 3.19 Å (of which 2 Bi are now 3.39 to 3.53 Å away), and one Bi atom has moved 0.8 Å away from the defect's site.", "In DD-RSH-CAM some of the charge is in a band at a charge of 0, so that state is left out.", "At a charge of −1 the extra electrons spread widely from each of the search's usual starting structures that settled in PBEsol, whose conduction band lies too low. So four distorted starting structures were relaxed again at a k-point where that band lies 0.23 eV higher. None gave a settled structure with those electrons localised in the gap. A DX centre isn't ruled out.", "These further numbers aren't settled. A state at a charge of 0 isn't counted, since some of the charge is in a band. If it is counted, then by DD-RSH-CAM's own states, at +1 and 0, (+1/0) lies 0.08 eV inside the conduction band. The energy of so spread an electron depends on the cell. At its one k-point, the perfect crystal's lowest empty level lies 0.21 eV above the conduction-band bottom, and the electron gains up to 0.13 eV by exchange with itself.", "The remaining notes are on the crystal's structure and ground state.", "The crystal's relaxation began in space group P1 with 68 atoms in the primitive cell, and ended within 0.03 Å of the higher symmetry of space group P-1.", "The ground state's band edges weren't searched for again with spin–orbit coupling, so its gap with that may be too wide."]}, "run_times": {"this_property": ["Our DFT code, r²SCAN DFPT permittivity and Born charges with their ground state (68 atoms, 12 k-points, further k-points of its own for the field's response): 9.2 min on 16 vCPUs (Intel Xeon).", "Our DFT code, RPA@r²SCAN dielectric matrix at one q-point with its ground state (68 atoms, 1 k-point, 6,665 empty bands, 100 eV screening cutoff): 31 min on 16 vCPUs (Intel Xeon).", "Our DFT code, DD-RSH-CAM single point (68 atoms, 4 k-points): 18 min on 32 vCPUs (Intel Xeon).", "Our DFT code, DD-RSH-CAM's screened stand-in single point with band energies (68 atoms, 4 k-points, bands at 3 k-points): 3.4 h on 32 vCPUs (Intel Xeon).", "Our DFT code, r²SCAN single point, 2 runs (68 atoms): 26 s (8 k-points) and 80 s (30 k-points) on 16 vCPUs (Intel Xeon).", "Our DFT code, HSE06 single point with band energies (68 atoms, 4 k-points, bands at 3 k-points): 3.8 h on 32 vCPUs (Intel Xeon).", "Our DFT code, r²SCAN single point with band energies (68 atoms, 18 k-points, bands at 4 k-points): 94 s on 16 vCPUs (Intel Xeon).", "Our DFT code, r²SCAN DFPT Γ-point phonons, permittivity and Born charges with their ground state (68 atoms, 12 k-points, further k-points of its own for the field's response): 79 min on 16 vCPUs (Intel Xeon).", "pydefect, finite-size charge corrections, 18 runs: 2 to 4 s each on 4 vCPUs, summing to 39 s.", "Its runs, timed or not, include those on the perfect crystal, and the semilocal search for the defect's structures."]}}